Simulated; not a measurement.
{"subject": "A step of wet etching: the Si–N bond of Si(NH₂)₂(OH)–NHSiH₃, attacked in water by water, helped by ethylenediamine, with 3 further water molecules", "context": "The cluster is a free molecule that stands for one site of silicon nitride, with no lattice to hold it. The etchant is met in amine etchants and strippers. Clusters and etchants are crossed systematically, so this needn't be a workable etch, and one step's rate isn't a film's etch rate.", "cluster_smiles": "N[Si:1](N)(O)[NH:2][SiH3]", "etchant_smiles": "[OH2:3].NCCN", "numbered_atoms": "1 is the centre, 2 leaves it, and 3 or an atom like it attacks. Protons on N, O, S and halogens are free to move, so the names are of the starting forms.", "total_charge": 0, "method": {"search": "A learned potential (OrbMol-v2), with a correction for the solvent that we fitted to DFT, searched at random for the complexes, intermediates and saddles, with protons passing directly or by way of the other molecules. It kept only paths on which the named etchant breaks the named bond, though a water may bind the centre too, and which leave the cluster's other bonds whole. So an attack by another of the molecules, on another bond or on a capping group may be faster. Most of that search ran on a quicker network that we taught to copy the potential, which then refined the lowest. All structures are closed shells, so no path by way of radicals, or of the solid's own electrons and holes, was searched.", "structures_and_vibrations": "B3LYP-D4 in PySCF, in a C-PCM continuum of water with SMD's radii (but at least 2 Å for metals), then converged the lowest candidates, followed each saddle downhill to both its ends by relaxations in short steps, and gave the vibrations, by differences of its forces. Its basis is def2-SVP on H to F, and def2-TZVP on heavier atoms without the main groups' f functions, with diffuse functions on N, chalcogens and halogens. Every structure, vibration and energy here is from DFT or beyond. ", "energies": "Final energies are single points by PySCF, in the def2-TZVPD basis with density fitting, in SMD's continuum of water at 25 °C, with SMD18's radii for Br and I and at least 2 Å for each metal. Elements past Kr have def2's scalar-relativistic core potentials, and there is no other relativity, no spin–orbit coupling and no counterpoise correction. The second continuum is C-PCM, with 1.2 times the van der Waals radii (1.32 Å for H, and at least 2.4 Å for metals) and no surface tensions. The values in a vacuum are on the same structures. There most ions with two or more negative charges don't bind their last electrons, which only the basis holds in. CCSD(T) is a composite estimate of its basis limit in a vacuum, with ωB97M-V's solvation energy added: Hartree–Fock in quadruple zeta, MP2's correlation extrapolated from triple and quadruple zeta (both by PySCF), and Psi4's DLPNO-CCSD(T) less its local MP2 in triple zeta, with its normal cut-offs, but for a tight one on pairs and looser ones on triples. The bases are jun-cc-pV(n+d)Z for H, B to F and Al to Cl, cc-pwCVnZ for the d block, and aug-cc-pwCVnZ less its highest diffuse shell for the heavier p block, with core potentials from Cu on. The d block's outer cores and the heavier p block's d shells are correlated, and other cores are frozen. On 14 small reactions of ours, the local approximation was 0.014 eV (0.6% of their mean size) from canonical CCSD(T) on average, and at most 0.04 eV (3%), and bound every complex a little too weakly.", "charges_and_bond_orders": "Charges, Wiberg's bond orders (both in intrinsic atomic orbitals) and frontier levels are ωB97M-V's in SMD. Atoms are numbered by their lines in that point's own structure, and angles are in degrees.", "free_energies": "A free energy adds to each method's energy the zero-point and thermal terms of a rigid rotor and harmonic oscillator, with Grimme's free-rotor entropy for soft modes, at 1 mol/L. Each state is the lowest arrangement that was found for it, with no symmetry number or entropy of conformers, so values are for one bond. Changes of conformer and of hydrogen bonds, the moves of protons away from an intermediate's centre or within the reactants' and products' complexes, and a metal's uptake of water are all taken to be fast.", "barriers_and_rates": "The barrier is the largest rise in free energy along the path, from the separate reactants, their complex, or any intermediate that is reached before that rise's top. B3LYP-D4, with estimated thermal terms, judges which minima off the path are so reached. But where such a minimum seemed deep enough to raise the barrier, and its way in lay within about 30 kJ/mol of that top, ωB97M-V at 25 °C settles it for all methods. Every method's barrier is along the path that is lowest by ωB97M-V, which needn't be its own lowest. Rates are Eyring's, with no tunnelling or recrossing. The continuum is that of pure water at 25 °C at every temperature, which is a rough stand-in for a hot or concentrated bath, and its own entropy is counted in the energy. Bringing molecules together costs a gas's entropy here, so a barrier from the separate reactants probably grows too fast with temperature, by roughly 15 kJ/mol in 100 K, and these rates give no reliable activation energy."}, "known_errors": "These calculations missed their check against measurements, in every method. On 31 measured rates of molecules in water, ωB97M-V's barriers are 13 kJ/mol (17%) off on average, which is over a hundredfold in rate. It orders 49 of 53 clearly different pairs of molecules' rates rightly, but its differences are about as far off as the measured ones are large. Against 19 etch rates of Si, Ge and their compounds, each taken as one site's barrier, it's 27 kJ/mol (30%) off, and orders only 16 of 21 clear pairs rightly, so it doesn't predict selectivities. Its 22 activation energies are 30 kJ/mol (51%) too low on average. No molecule tested an oxidation, fluoride's attack on Si, or any bond of Si or Ge but Si–O, and nothing tested HfO₂, ZrO₂, a low-k film or any III–V compound but AlN. For Si–N bonds, ωB97M-V's barriers are 38 kJ/mol (40%) too low on average against six etch rates of silicon nitride, and they wrongly make it faster than silica in dilute HF. Water's own path also runs in such a bath, so a barrier above water's doesn't mean that this etchant slows the step. In our own tests, three new searches in place of the one, with an earlier and less thorough way of following them up, moved 102 barriers by 4 kJ/mol (6%) on average, 13 of them by over 10, and by at most 26. Converging and vibrating the structures again in a triple-zeta basis on every atom moved 21 smaller cases' barriers by 1.2 kJ/mol (1.4%) on average, and by at most 4. The forces leave out the grid's response. Adding it, on a finer grid, moved 34 structures' free energies by 0.3 kJ/mol on average (0.4% of a typical barrier), and by at most 3.", "separate_reactants": {"about": "The zero of every level is the cluster alone at 1 mol/L, and the etchant together with its waters at 1 mol/L, each in the continuum.", "cluster": {"centre": "Si2", "centre's_charge": 1.8, "centre's_neighbours": [{"atoms": "Si2–N5", "group": "NH(Si), which leaves", "length_ang": 1.723, "bond_order": 0.75, "charge": -1.21, "hydrogen_bonds_accepted": 0}, {"atoms": "Si2–N1", "group": "NH₂", "length_ang": 1.705, "bond_order": 0.84, "charge": -1.05, "hydrogen_bonds_accepted": 0, "angle_from_the_leaving_atom": 107}, {"atoms": "Si2–N3", "group": "NH₂", "length_ang": 1.713, "bond_order": 0.81, "charge": -1.06, "hydrogen_bonds_accepted": 0, "angle_from_the_leaving_atom": 121}, {"atoms": "Si2–O4", "group": "OH", "length_ang": 1.667, "bond_order": 0.7, "charge": -0.92, "hydrogen_bonds_accepted": 0, "angle_from_the_leaving_atom": 100}], "highest_filled_eV": -9.376, "lowest_empty_eV": 0.776}, "etchant_with_its_waters": {"molecules": "C₂H₈N₂ + 4 H₂O", "highest_filled_eV": -9.673}}, "mechanism": "associative: the centre takes a new group, and the bond breaks afterwards", "lowest_path_found": [{"point": "the reactants' complex", "molecules": "Si₂H₈N₃O⁻ + C₂H₉N₂⁺ + 4 H₂O", "free_energy_at_25_C_kJ_per_mol": {"ωB97M-V": 16.8, "PBE0-D3(BJ)": 5.4, "r²SCAN-D4": 6.4, "LC-ωPBE-D3(BJ)": 12.0, "ωB97M-V in C-PCM": 24.0}, "energy_without_thermal_terms_by_ωB97M-V_kJ_per_mol": -45.1, "centre": "Si2", "centre's_charge": 1.75, "centre's_neighbours": [{"atoms": "Si2–N5", "group": "NH(Si), which leaves", "length_ang": 1.735, "bond_order": 0.74, "charge": -1.2, "hydrogen_bonds_accepted": 0}, {"atoms": "Si2–N1", "group": "NH₂", "length_ang": 1.758, "bond_order": 0.71, "charge": -1.01, "hydrogen_bonds_accepted": 1, "angle_from_the_leaving_atom": 103}, {"atoms": "Si2–N3", "group": "NH₂", "length_ang": 1.728, "bond_order": 0.78, "charge": -1.05, "hydrogen_bonds_accepted": 0, "angle_from_the_leaving_atom": 103}, {"atoms": "Si2–O4", "group": "O", "length_ang": 1.608, "bond_order": 0.89, "charge": -1.04, "hydrogen_bonds_accepted": 3, "angle_from_the_leaving_atom": 117}], "imaginary_modes_counted_as_real_per_cm": ["24i"]}, {"point": "saddle 1", "what": "Between the two ends of its descents, Si2–O12 forms and H35 moves from O12 to N8.", "unstable_mode_per_cm": "439i", "that_mode_mostly_changes": ["N8–H35", "O12–H35"], "free_energy_at_25_C_kJ_per_mol": {"ωB97M-V": 53.8, "PBE0-D3(BJ)": 49.5, "r²SCAN-D4": 44.7, "LC-ωPBE-D3(BJ)": 49.4, "ωB97M-V in C-PCM": 62.5}, "energy_without_thermal_terms_by_ωB97M-V_kJ_per_mol": -13.6, "centre": "Si2", "centre's_charge": 1.74, "centre's_neighbours": [{"atoms": "Si2–N5", "group": "NH(Si), which leaves", "length_ang": 1.745, "bond_order": 0.73, "charge": -1.18, "hydrogen_bonds_accepted": 0}, {"atoms": "Si2–N1", "group": "NH₂", "length_ang": 1.754, "bond_order": 0.73, "charge": -1.0, "hydrogen_bonds_accepted": 1, "angle_from_the_leaving_atom": 120}, {"atoms": "Si2–N3", "group": "NH₂", "length_ang": 1.759, "bond_order": 0.73, "charge": -1.0, "hydrogen_bonds_accepted": 1, "angle_from_the_leaving_atom": 116}, {"atoms": "Si2–O4", "group": "OH", "length_ang": 1.757, "bond_order": 0.57, "charge": -0.91, "hydrogen_bonds_accepted": 1, "angle_from_the_leaving_atom": 94}, {"atoms": "Si2–O12", "group": "OH₂", "length_ang": 1.986, "bond_order": 0.36, "charge": -0.77, "hydrogen_bonds_accepted": 0, "angle_from_the_leaving_atom": 87}], "other_changing_bonds": [{"atoms": "N8–H35", "length_ang": 1.389, "bond_order": 0.35}, {"atoms": "O12–H35", "length_ang": 1.144, "bond_order": 0.5}]}, {"point": "intermediate 1", "what": "an adduct", "molecules": "Si₂H₁₀N₃O₂⁻ + C₂H₉N₂⁺ + 3 H₂O", "free_energy_at_25_C_kJ_per_mol": {"ωB97M-V": 43.8, "PBE0-D3(BJ)": 40.5, "r²SCAN-D4": 35.9, "LC-ωPBE-D3(BJ)": 40.0, "ωB97M-V in C-PCM": 52.5}, "energy_without_thermal_terms_by_ωB97M-V_kJ_per_mol": -37.6, "centre": "Si2", "centre's_charge": 1.73, "centre's_neighbours": [{"atoms": "Si2–N5", "group": "NH(Si), which leaves", "length_ang": 1.757, "bond_order": 0.71, "charge": -1.18, "hydrogen_bonds_accepted": 0}, {"atoms": "Si2–N1", "group": "NH₂", "length_ang": 1.766, "bond_order": 0.72, "charge": -1.0, "hydrogen_bonds_accepted": 1, "angle_from_the_leaving_atom": 119}, {"atoms": "Si2–N3", "group": "NH₂", "length_ang": 1.776, "bond_order": 0.71, "charge": -0.99, "hydrogen_bonds_accepted": 1, "angle_from_the_leaving_atom": 118}, {"atoms": "Si2–O4", "group": "OH", "length_ang": 1.852, "bond_order": 0.47, "charge": -0.86, "hydrogen_bonds_accepted": 2, "angle_from_the_leaving_atom": 87}, {"atoms": "Si2–O14", "group": "OH", "length_ang": 1.785, "bond_order": 0.54, "charge": -0.95, "hydrogen_bonds_accepted": 0, "angle_from_the_leaving_atom": 91}]}, {"point": "saddle 2", "what": "Between the two ends of its descents, H25 moves from O7 to N3.", "unstable_mode_per_cm": "1015i", "that_mode_mostly_changes": ["O7–H25", "N3–H25"], "free_energy_at_25_C_kJ_per_mol": {"ωB97M-V": 65.7, "PBE0-D3(BJ)": 54.7, "r²SCAN-D4": 47.5, "LC-ωPBE-D3(BJ)": 59.9, "ωB97M-V in C-PCM": 72.0}, "energy_without_thermal_terms_by_ωB97M-V_kJ_per_mol": -6.3, "centre": "Si2", "centre's_charge": 1.75, "centre's_neighbours": [{"atoms": "Si2–N5", "group": "NH(Si), which leaves", "length_ang": 1.751, "bond_order": 0.74, "charge": -1.18, "hydrogen_bonds_accepted": 0}, {"atoms": "Si2–N1", "group": "NH₂", "length_ang": 1.768, "bond_order": 0.73, "charge": -1.0, "hydrogen_bonds_accepted": 1, "angle_from_the_leaving_atom": 124}, {"atoms": "Si2–N3", "group": "NH₃", "length_ang": 1.839, "bond_order": 0.58, "charge": -0.88, "hydrogen_bonds_accepted": 0, "angle_from_the_leaving_atom": 118}, {"atoms": "Si2–O4", "group": "OH", "length_ang": 1.783, "bond_order": 0.54, "charge": -0.95, "hydrogen_bonds_accepted": 0, "angle_from_the_leaving_atom": 89}, {"atoms": "Si2–O13", "group": "OH", "length_ang": 1.794, "bond_order": 0.53, "charge": -0.93, "hydrogen_bonds_accepted": 1, "angle_from_the_leaving_atom": 93}], "other_changing_bonds": [{"atoms": "N3–H25", "length_ang": 1.269, "bond_order": 0.46}, {"atoms": "O7–H25", "length_ang": 1.251, "bond_order": 0.4}]}, {"point": "intermediate 2", "what": "an adduct", "molecules": "Si₂H₁₁N₃O₂ + C₂H₈N₂ + 3 H₂O", "free_energy_at_25_C_kJ_per_mol": {"ωB97M-V": 1.0, "PBE0-D3(BJ)": 1.2, "r²SCAN-D4": -4.4, "LC-ωPBE-D3(BJ)": 0.4, "ωB97M-V in C-PCM": 7.4}, "energy_without_thermal_terms_by_ωB97M-V_kJ_per_mol": -73.7, "centre": "Si2", "centre's_charge": 1.76, "centre's_neighbours": [{"atoms": "Si2–N5", "group": "NH(Si), which leaves", "length_ang": 1.743, "bond_order": 0.74, "charge": -1.18, "hydrogen_bonds_accepted": 0}, {"atoms": "Si2–N1", "group": "NH₃", "length_ang": 2.078, "bond_order": 0.36, "charge": -0.76, "hydrogen_bonds_accepted": 0, "angle_from_the_leaving_atom": 87}, {"atoms": "Si2–N3", "group": "NH₂", "length_ang": 1.752, "bond_order": 0.75, "charge": -1.01, "hydrogen_bonds_accepted": 1, "angle_from_the_leaving_atom": 122}, {"atoms": "Si2–O4", "group": "OH", "length_ang": 1.673, "bond_order": 0.69, "charge": -0.92, "hydrogen_bonds_accepted": 1, "angle_from_the_leaving_atom": 117}, {"atoms": "Si2–O13", "group": "OH", "length_ang": 1.754, "bond_order": 0.57, "charge": -0.9, "hydrogen_bonds_accepted": 1, "angle_from_the_leaving_atom": 95}]}, {"point": "saddle 3", "what": "Between the two ends of its descents, H33 moves from O13 to N5 and H35 moves from O12 to O13.", "unstable_mode_per_cm": "899i", "that_mode_mostly_changes": ["O13–H33", "N5–H33"], "free_energy_at_25_C_kJ_per_mol": {"ωB97M-V": 53.6, "PBE0-D3(BJ)": 43.8, "r²SCAN-D4": 36.6, "LC-ωPBE-D3(BJ)": 45.4, "ωB97M-V in C-PCM": 62.0}, "energy_without_thermal_terms_by_ωB97M-V_kJ_per_mol": -15.1, "centre": "Si2", "centre's_charge": 1.76, "centre's_neighbours": [{"atoms": "Si2–N5", "group": "NH₂(Si), which leaves", "length_ang": 1.905, "bond_order": 0.52, "charge": -1.04, "hydrogen_bonds_accepted": 0}, {"atoms": "Si2–N1", "group": "NH₂", "length_ang": 1.75, "bond_order": 0.75, "charge": -1.0, "hydrogen_bonds_accepted": 1, "angle_from_the_leaving_atom": 93}, {"atoms": "Si2–N3", "group": "NH₃", "length_ang": 2.021, "bond_order": 0.4, "charge": -0.76, "hydrogen_bonds_accepted": 0, "angle_from_the_leaving_atom": 176}, {"atoms": "Si2–O4", "group": "OH", "length_ang": 1.652, "bond_order": 0.76, "charge": -0.95, "hydrogen_bonds_accepted": 0, "angle_from_the_leaving_atom": 96}, {"atoms": "Si2–O12", "group": "OH", "length_ang": 1.682, "bond_order": 0.69, "charge": -0.92, "hydrogen_bonds_accepted": 1, "angle_from_the_leaving_atom": 92}], "other_changing_bonds": [{"atoms": "N5–H33", "length_ang": 1.217, "bond_order": 0.51}, {"atoms": "O13–H33", "length_ang": 1.316, "bond_order": 0.34}]}, {"point": "intermediate 3", "what": "an adduct", "molecules": "Si₂H₁₁N₃O₂ + C₂H₈N₂ + 3 H₂O", "free_energy_at_25_C_kJ_per_mol": {"ωB97M-V": 16.6, "PBE0-D3(BJ)": 15.1, "r²SCAN-D4": 7.4, "LC-ωPBE-D3(BJ)": 10.4, "ωB97M-V in C-PCM": 26.5}, "energy_without_thermal_terms_by_ωB97M-V_kJ_per_mol": -48.8, "centre": "Si2", "centre's_charge": 1.74, "centre's_neighbours": [{"atoms": "Si2–N5", "group": "NH₂(Si), which leaves", "length_ang": 2.028, "bond_order": 0.4, "charge": -0.94, "hydrogen_bonds_accepted": 0}, {"atoms": "Si2–N1", "group": "NH₂", "length_ang": 1.735, "bond_order": 0.78, "charge": -1.04, "hydrogen_bonds_accepted": 0, "angle_from_the_leaving_atom": 88}, {"atoms": "Si2–N3", "group": "NH₃", "length_ang": 2.015, "bond_order": 0.4, "charge": -0.76, "hydrogen_bonds_accepted": 0, "angle_from_the_leaving_atom": 176}, {"atoms": "Si2–O4", "group": "O", "length_ang": 1.618, "bond_order": 0.84, "charge": -1.04, "hydrogen_bonds_accepted": 3, "angle_from_the_leaving_atom": 93}, {"atoms": "Si2–O12", "group": "OH", "length_ang": 1.663, "bond_order": 0.73, "charge": -0.96, "hydrogen_bonds_accepted": 0, "angle_from_the_leaving_atom": 93}]}, {"point": "saddle 4", "what": "Between the two ends of its descents, Si2–N5 breaks.", "unstable_mode_per_cm": "133i", "that_mode_mostly_changes": ["Si2–N5"], "free_energy_at_25_C_kJ_per_mol": {"ωB97M-V": 27.4, "PBE0-D3(BJ)": 28.7, "r²SCAN-D4": 18.6, "LC-ωPBE-D3(BJ)": 27.9, "ωB97M-V in C-PCM": 36.7}, "energy_without_thermal_terms_by_ωB97M-V_kJ_per_mol": -36.4, "centre": "Si2", "centre's_charge": 1.76, "centre's_neighbours": [{"atoms": "Si2–N5", "group": "NH₂(Si), which leaves", "length_ang": 2.5, "bond_order": 0.19, "charge": -0.99, "hydrogen_bonds_accepted": 0}, {"atoms": "Si2–N1", "group": "NH₂", "length_ang": 1.719, "bond_order": 0.81, "charge": -1.04, "hydrogen_bonds_accepted": 0, "angle_from_the_leaving_atom": 82}, {"atoms": "Si2–N3", "group": "NH₃", "length_ang": 1.936, "bond_order": 0.45, "charge": -0.76, "hydrogen_bonds_accepted": 0, "angle_from_the_leaving_atom": 175}, {"atoms": "Si2–O4", "group": "O", "length_ang": 1.591, "bond_order": 0.95, "charge": -1.09, "hydrogen_bonds_accepted": 2, "angle_from_the_leaving_atom": 87}, {"atoms": "Si2–O12", "group": "OH", "length_ang": 1.65, "bond_order": 0.73, "charge": -0.93, "hydrogen_bonds_accepted": 1, "angle_from_the_leaving_atom": 86}], "other_imaginary_modes_counted_as_real_per_cm": ["4i"]}, {"point": "the products' complex", "molecules": "SiH₆N₂O₂ + C₂H₈N₂ + SiH₅N + 3 H₂O", "free_energy_at_25_C_kJ_per_mol": {"ωB97M-V": -14.3, "PBE0-D3(BJ)": -23.4, "r²SCAN-D4": -26.0, "LC-ωPBE-D3(BJ)": -13.3, "ωB97M-V in C-PCM": -15.0}, "energy_without_thermal_terms_by_ωB97M-V_kJ_per_mol": -81.7, "centre": "Si2", "centre's_charge": 1.84, "centre's_neighbours": [{"atoms": "Si2–N5", "group": "NH₂(Si), which leaves", "length_ang": 3.955, "bond_order": 0, "charge": -1.02, "hydrogen_bonds_accepted": 1}, {"atoms": "Si2–N1", "group": "NH₂", "length_ang": 1.722, "bond_order": 0.78, "charge": -1.04, "hydrogen_bonds_accepted": 1}, {"atoms": "Si2–N3", "group": "NH₂", "length_ang": 1.74, "bond_order": 0.73, "charge": -1.02, "hydrogen_bonds_accepted": 1}, {"atoms": "Si2–O4", "group": "OH", "length_ang": 1.638, "bond_order": 0.77, "charge": -0.94, "hydrogen_bonds_accepted": 0}, {"atoms": "Si2–O12", "group": "OH", "length_ang": 1.635, "bond_order": 0.78, "charge": -0.95, "hydrogen_bonds_accepted": 0}]}], "barrier": {"at_25_C_kJ_per_mol": {"ωB97M-V": 65.7, "PBE0-D3(BJ)": 54.7, "r²SCAN-D4": 47.5, "LC-ωPBE-D3(BJ)": 59.9, "ωB97M-V in C-PCM": 72.0}, "range_over_the_methods_kJ_per_mol": 24.5, "that_range_as_percent_of_ωB97M-V's_barrier": 37, "by_ωB97M-V_it_runs": "from the separate reactants to saddle 2", "its_parts_by_ωB97M-V_kJ_per_mol": {"energy_in_a_vacuum": 26.3, "the_continuum": -32.6, "zero_point_energy": 11.3, "thermal_enthalpy": -6.7, "minus_T_times_entropy": 67.5}, "the_same_rise_by_the_structures'_B3LYP-D4_kJ_per_mol": 64.3}, "rates": [{"celsius": 25, "barrier_by_ωB97M-V_kJ_per_mol": 65.7, "log10_of_the_rate_per_second_with_1_mol_per_L_of_etchant": {"ωB97M-V": 1.3, "PBE0-D3(BJ)": 3.2, "r²SCAN-D4": 4.5, "LC-ωPBE-D3(BJ)": 2.3, "ωB97M-V in C-PCM": 0.2}, "log10_of_the_dilute_rate_constant_from_the_separate_reactants_by_ωB97M-V_L_per_mol_s": 1.3}, {"celsius": 80, "barrier_by_ωB97M-V_kJ_per_mol": 78.2, "log10_of_the_rate_per_second_with_1_mol_per_L_of_etchant": {"ωB97M-V": 1.3, "PBE0-D3(BJ)": 2.9, "r²SCAN-D4": 4.0, "LC-ωPBE-D3(BJ)": 2.2, "ωB97M-V in C-PCM": 0.4}}], "another_path": {"mechanism": "associative: the centre takes a new group, and the bond breaks afterwards", "points": ["the reactants' complex", "saddle 1", "intermediate 1", "saddle 2", "intermediate 2", {"point": "saddle 5", "what": "Between the two ends of its descents, H33 moves from O7 to N5.", "unstable_mode_per_cm": "836i", "that_mode_mostly_changes": ["O7–H33", "N5–H33"], "free_energy_at_25_C_kJ_per_mol": {"ωB97M-V": 49.7, "PBE0-D3(BJ)": 41.1, "r²SCAN-D4": 31.4, "LC-ωPBE-D3(BJ)": 46.0, "ωB97M-V in C-PCM": 51.6}, "energy_without_thermal_terms_by_ωB97M-V_kJ_per_mol": -21.9, "centre": "Si2", "centre's_charge": 1.76, "centre's_neighbours": [{"atoms": "Si2–N5", "group": "NH₂(Si), which leaves", "length_ang": 1.93, "bond_order": 0.5, "charge": -1.03, "hydrogen_bonds_accepted": 0}, {"atoms": "Si2–N1", "group": "NH₂", "length_ang": 1.721, "bond_order": 0.82, "charge": -1.03, "hydrogen_bonds_accepted": 0, "angle_from_the_leaving_atom": 94}, {"atoms": "Si2–N3", "group": "NH₃", "length_ang": 2.004, "bond_order": 0.41, "charge": -0.76, "hydrogen_bonds_accepted": 0, "angle_from_the_leaving_atom": 178}, {"atoms": "Si2–O4", "group": "OH", "length_ang": 1.672, "bond_order": 0.71, "charge": -0.96, "hydrogen_bonds_accepted": 0, "angle_from_the_leaving_atom": 92}, {"atoms": "Si2–O12", "group": "OH", "length_ang": 1.674, "bond_order": 0.69, "charge": -0.92, "hydrogen_bonds_accepted": 1, "angle_from_the_leaving_atom": 94}], "other_changing_bonds": [{"atoms": "N5–H33", "length_ang": 1.214, "bond_order": 0.51}, {"atoms": "O7–H33", "length_ang": 1.319, "bond_order": 0.34}]}, {"point": "intermediate 4", "what": "an adduct", "molecules": "Si₂H₁₂N₃O₂⁺ + C₂H₈N₂ + OH⁻ + 2 H₂O", "free_energy_at_25_C_kJ_per_mol": {"ωB97M-V": 44.7, "PBE0-D3(BJ)": 38.8, "r²SCAN-D4": 30.8, "LC-ωPBE-D3(BJ)": 39.0, "ωB97M-V in C-PCM": 49.9}, "energy_without_thermal_terms_by_ωB97M-V_kJ_per_mol": -29.0, "centre": "Si2", "centre's_charge": 1.76, "centre's_neighbours": [{"atoms": "Si2–N5", "group": "NH₂(Si), which leaves", "length_ang": 1.996, "bond_order": 0.42, "charge": -0.94, "hydrogen_bonds_accepted": 0}, {"atoms": "Si2–N1", "group": "NH₂", "length_ang": 1.723, "bond_order": 0.81, "charge": -1.04, "hydrogen_bonds_accepted": 0, "angle_from_the_leaving_atom": 89}, {"atoms": "Si2–N3", "group": "NH₃", "length_ang": 1.975, "bond_order": 0.44, "charge": -0.78, "hydrogen_bonds_accepted": 0, "angle_from_the_leaving_atom": 178}, {"atoms": "Si2–O4", "group": "OH", "length_ang": 1.665, "bond_order": 0.72, "charge": -0.94, "hydrogen_bonds_accepted": 1, "angle_from_the_leaving_atom": 89}, {"atoms": "Si2–O12", "group": "OH", "length_ang": 1.655, "bond_order": 0.75, "charge": -0.96, "hydrogen_bonds_accepted": 0, "angle_from_the_leaving_atom": 93}]}, {"point": "saddle 6", "what": "Between the two ends of its descents, H38 moves from O4 to O14.", "unstable_mode_per_cm": "607i", "that_mode_mostly_changes": ["O14–H38", "O4–H38"], "free_energy_at_25_C_kJ_per_mol": {"ωB97M-V": 38.3, "PBE0-D3(BJ)": 32.0, "r²SCAN-D4": 21.8, "LC-ωPBE-D3(BJ)": 32.4, "ωB97M-V in C-PCM": 44.2}, "energy_without_thermal_terms_by_ωB97M-V_kJ_per_mol": -26.8, "note": "By ωB97M-V, with the thermal terms, it lies under a neighbouring minimum, and so is no barrier from that side.", "centre": "Si2", "centre's_charge": 1.75, "centre's_neighbours": [{"atoms": "Si2–N5", "group": "NH₂(Si), which leaves", "length_ang": 2.009, "bond_order": 0.41, "charge": -0.94, "hydrogen_bonds_accepted": 0}, {"atoms": "Si2–N1", "group": "NH₂", "length_ang": 1.729, "bond_order": 0.79, "charge": -1.04, "hydrogen_bonds_accepted": 0, "angle_from_the_leaving_atom": 89}, {"atoms": "Si2–N3", "group": "NH₃", "length_ang": 1.997, "bond_order": 0.42, "charge": -0.76, "hydrogen_bonds_accepted": 0, "angle_from_the_leaving_atom": 178}, {"atoms": "Si2–O4", "group": "OH", "length_ang": 1.64, "bond_order": 0.78, "charge": -0.99, "hydrogen_bonds_accepted": 1, "angle_from_the_leaving_atom": 91}, {"atoms": "Si2–O12", "group": "OH", "length_ang": 1.659, "bond_order": 0.74, "charge": -0.96, "hydrogen_bonds_accepted": 0, "angle_from_the_leaving_atom": 93}], "other_changing_bonds": [{"atoms": "O4–H38", "length_ang": 1.151, "bond_order": 0.48}, {"atoms": "O14–H38", "length_ang": 1.283, "bond_order": 0.37}]}, "intermediate 3", "saddle 4", "the products' complex"], "barrier_at_25_C_kJ_per_mol": {"ωB97M-V": 65.7, "PBE0-D3(BJ)": 54.7, "r²SCAN-D4": 47.5, "LC-ωPBE-D3(BJ)": 59.9, "ωB97M-V in C-PCM": 72.0}}, "other_minima": [{"point": "intermediate 5", "what": "an adduct", "molecules": "Si₂H₁₁N₃O₂ + C₂H₈N₂ + 3 H₂O", "free_energy_at_25_C_kJ_per_mol": {"ωB97M-V": 4.5, "PBE0-D3(BJ)": 0.6, "r²SCAN-D4": -7.4, "LC-ωPBE-D3(BJ)": 2.9, "ωB97M-V in C-PCM": 17.7}, "energy_without_thermal_terms_by_ωB97M-V_kJ_per_mol": -71.7, "centre": "Si2", "centre's_charge": 1.76, "centre's_neighbours": [{"atoms": "Si2–N5", "group": "NH(Si), which leaves", "length_ang": 1.744, "bond_order": 0.75, "charge": -1.18, "hydrogen_bonds_accepted": 0}, {"atoms": "Si2–N1", "group": "NH₃", "length_ang": 2.034, "bond_order": 0.38, "charge": -0.76, "hydrogen_bonds_accepted": 0, "angle_from_the_leaving_atom": 89}, {"atoms": "Si2–N3", "group": "NH₃", "length_ang": 2.057, "bond_order": 0.37, "charge": -0.76, "hydrogen_bonds_accepted": 0, "angle_from_the_leaving_atom": 90}, {"atoms": "Si2–O4", "group": "OH", "length_ang": 1.664, "bond_order": 0.7, "charge": -0.98, "hydrogen_bonds_accepted": 0, "angle_from_the_leaving_atom": 115}, {"atoms": "Si2–O13", "group": "O", "length_ang": 1.602, "bond_order": 0.93, "charge": -1.09, "hydrogen_bonds_accepted": 2, "angle_from_the_leaving_atom": 124}]}], "net_reaction": {"about": "That bond's reaction with the neutral reagent, between separate molecules in the continuum with no explicit water, each at 1 mol/L but for water, which is pure. Against eight measured equilibria, ωB97M-V's net reactions are 28 kJ/mol (109%) too favourable for the four in which HF replaces a borate's OH, and 6 (47%) off on average for the rest.", "smiles": "N[Si](N)(O)N[SiH3] + O >> N[SiH3] + N[Si](N)(O)O", "free_energy_at_25_C_kJ_per_mol": {"ωB97M-V": -39.7, "PBE0-D3(BJ)": -37.1, "r²SCAN-D4": -42.0, "LC-ωPBE-D3(BJ)": -36.2, "CCSD(T)": -38.1, "ωB97M-V in C-PCM": -42.7}, "energy_without_thermal_terms_by_ωB97M-V_kJ_per_mol": -24.9}, "other_saddles_or_held_points": {"about": "These are the structures' own B3LYP-D4 energies, with no thermal terms, above the reactants' complex. None is on the paths above.", "list": [{"between": ["intermediate 2", "an adduct"], "is_a_saddle": true, "energy_kJ_per_mol": 22.4, "changing_bonds_ang": ["O–H 1.21", "N–H 1.07", "O–H 1.22"]}, {"between": ["intermediate 5", "intermediate 2"], "is_a_saddle": true, "energy_kJ_per_mol": 37.1, "changing_bonds_ang": ["N–H 1.25", "O–H 1.26", "O–H 1.73"]}, {"between": ["the products' complex", "an adduct"], "is_a_saddle": true, "energy_kJ_per_mol": 43.0, "changing_bonds_ang": ["Si–N 2.29"]}, {"between": ["intermediate 3", "a side reaction's product"], "is_a_saddle": true, "energy_kJ_per_mol": 45.2, "changing_bonds_ang": ["Si–N 2.10", "N–H 1.37", "N–H 1.25"]}, {"between": ["intermediate 1", "an adduct"], "is_a_saddle": true, "energy_kJ_per_mol": 50.7, "changing_bonds_ang": ["N–H 1.35", "O–H 1.17"]}, {"between": ["the reactants' complex", "an adduct"], "is_a_saddle": true, "energy_kJ_per_mol": 50.9, "changing_bonds_ang": ["Si–O 2.32"]}, {"between": ["intermediate 1", "an adduct"], "is_a_saddle": true, "energy_kJ_per_mol": 58.7, "changing_bonds_ang": ["N–H 1.33", "N–H 1.28"]}, {"between": ["the reactants' complex", "intermediate 2"], "is_a_saddle": true, "energy_kJ_per_mol": 69.5, "changing_bonds_ang": ["Si–O 2.69", "N–H 1.11", "O–H 1.50"]}, {"between": ["the reactants' complex", "an adduct"], "is_a_saddle": true, "energy_kJ_per_mol": 71.2, "changing_bonds_ang": ["Si–O 2.35", "O–H 1.04", "O–H 1.50"]}]}, "starts_in_the_search": 10041, "series": ["Si–NHSiH₃, with NH₂ or OH on the centre, in which what changes is the number of OH groups on the centre", "Si(NH₂)₂(OH)–NHSiH₃ with each etchant"], "structures_ang": {"the separate cluster": ["N -0.468 0.579 2.081", "Si -0.015 0.574 0.437", "N 1.290 1.677 0.331", "O -1.118 1.071 -0.710", "N 0.180 -1.072 -0.034", "Si -0.251 -1.839 -1.521", "H -0.494 1.441 2.620", "H -1.112 -0.114 2.453", "H 1.650 1.953 -0.581", "H 2.042 1.643 1.017", "H -1.260 2.024 -0.802", "H 0.674 -1.667 0.631", "H -1.722 -1.955 -1.709", "H 0.326 -3.207 -1.509", "H 0.279 -1.109 -2.703"], "the reactants' complex": ["N 0.005 -2.345 1.728", "Si 1.294 -1.287 1.172", "N 2.696 -1.130 2.170", "O 0.648 0.169 0.954", "N 1.894 -2.094 -0.242", "Si 3.484 -2.031 -0.905", "O 1.918 1.784 -0.695", "N -1.990 3.021 -1.618", "C -2.253 2.449 -0.290", "C -2.578 0.965 -0.361", "N -1.415 0.141 -0.775", "O 0.144 1.735 -2.862", "O -1.772 -2.680 -0.387", "O -0.827 1.135 2.933", "H -0.564 -1.962 2.485", "H 0.296 -3.285 2.005", "H 2.694 -0.425 2.905", "H 3.191 -1.962 2.487", "H -0.605 0.207 -0.077", "H 1.206 -2.592 -0.805", "H 3.981 -0.635 -1.055", "H 3.450 -2.662 -2.250", "H 4.493 -2.756 -0.085", "H 2.775 1.373 -0.883", "H 1.467 1.160 -0.044", "H -1.740 4.007 -1.527", "H -2.841 2.996 -2.186", "H -3.097 2.944 0.223", "H -1.361 2.601 0.338", "H -2.894 0.607 0.628", "H -3.400 0.780 -1.068", "H -1.666 -0.868 -0.813", "H -1.042 0.426 -1.693", "H 0.827 1.750 -2.152", "H -0.612 2.263 -2.476", "H -1.162 -2.609 0.408", "H -2.633 -2.937 -0.026", "H -1.742 0.979 2.658", "H -0.272 0.770 2.180"], "saddle 1": ["N 2.162 -0.324 -0.133", "Si 0.832 -1.394 0.268", "N 0.859 -3.114 -0.103", "O 1.420 -1.562 1.915", "N -0.716 -0.743 0.741", "Si -1.348 -0.418 2.305", "O -1.652 -4.131 0.604", "N 0.278 1.300 -2.412", "C -1.000 2.021 -2.586", "C -1.798 2.134 -1.295", "N -1.089 2.903 -0.261", "O 0.280 -1.101 -1.617", "O 2.246 0.815 3.110", "O 1.465 2.247 0.753", "H 2.992 -0.440 0.447", "H 2.449 -0.275 -1.108", "H 1.508 -3.668 0.455", "H 0.967 -3.375 -1.082", "H 0.985 -2.235 2.456", "H -1.371 -0.543 -0.010", "H -1.235 -1.574 3.235", "H -0.726 0.744 2.993", "H -2.795 -0.107 2.141", "H -1.577 -5.091 0.508", "H -0.750 -3.779 0.349", "H 0.889 1.815 -1.772", "H 0.777 1.271 -3.305", "H -0.815 3.029 -2.997", "H -1.601 1.470 -3.325", "H -2.003 1.130 -0.897", "H -2.776 2.580 -1.550", "H -1.004 3.880 -0.554", "H -1.649 2.919 0.595", "H -0.549 -1.535 -1.872", "H 0.218 -0.013 -1.965", "H 1.959 -0.063 2.766", "H 1.927 1.435 2.422", "H 0.551 2.441 0.405", "H 1.693 1.353 0.376"], "intermediate 1": ["N 1.831 -0.747 -0.210", "Si 1.335 0.906 0.165", "N 1.963 2.325 -0.700", "O -0.052 0.777 -1.054", "N 0.110 1.172 1.395", "Si 0.347 1.162 3.092", "O -1.547 3.079 -1.076", "N -0.697 -3.851 -0.974", "C -1.239 -2.827 -1.876", "C -2.327 -1.996 -1.211", "N -1.791 -1.098 -0.152", "O 0.300 -2.568 1.298", "O 0.557 4.509 0.260", "O 2.638 0.980 1.383", "H 1.558 -1.131 -1.113", "H 2.807 -0.975 -0.028", "H 1.699 2.428 -1.679", "H 2.963 2.500 -0.610", "H 0.237 0.598 -1.960", "H -0.846 1.337 1.090", "H 0.906 -0.109 3.630", "H -0.991 1.345 3.725", "H 1.212 2.260 3.610", "H -0.937 3.684 -0.604", "H -1.040 2.229 -1.101", "H 0.066 -4.351 -1.436", "H -1.412 -4.553 -0.769", "H -0.414 -2.168 -2.194", "H -1.677 -3.260 -2.793", "H -2.820 -1.359 -1.958", "H -3.090 -2.645 -0.755", "H -2.549 -0.605 0.331", "H -1.244 -1.615 0.563", "H 0.896 -1.903 0.850", "H 0.005 -3.148 0.541", "H 0.433 4.382 1.213", "H 1.117 3.723 -0.030", "H -1.132 -0.363 -0.557", "H 2.827 1.875 1.696"], "saddle 2": ["N 1.043 -1.403 -0.265", "Si -0.589 -1.622 0.378", "N -2.012 -1.084 -0.655", "O -0.683 -3.249 -0.346", "N -0.939 -2.344 1.934", "Si -1.054 -4.011 2.331", "O -1.389 0.198 -2.731", "N -0.456 1.975 -0.894", "C 0.961 2.389 -1.072", "C 1.350 3.561 -0.183", "N 1.178 3.281 1.250", "O 1.069 -0.874 -3.049", "O -0.603 0.044 1.042", "O 1.786 0.864 2.389", "H 1.603 -0.642 0.114", "H 1.615 -2.244 -0.322", "H -2.608 -0.420 -0.156", "H -2.600 -1.875 -0.922", "H -0.341 -3.305 -1.248", "H -1.061 -1.695 2.709", "H 0.175 -4.801 2.047", "H -2.190 -4.730 1.692", "H -1.280 -4.092 3.805", "H -2.179 0.376 -3.262", "H -1.717 -0.476 -1.729", "H -0.808 1.398 -1.712", "H -1.081 2.783 -0.799", "H 1.105 2.671 -2.124", "H 1.581 1.507 -0.864", "H 0.780 4.455 -0.498", "H 2.413 3.773 -0.371", "H 0.189 3.336 1.509", "H 1.640 4.012 1.796", "H 1.104 -1.065 -2.073", "H 0.169 -0.475 -3.135", "H 0.186 0.237 1.587", "H -0.567 1.338 -0.053", "H 1.656 1.749 1.924", "H 2.553 0.459 1.958"], "intermediate 2": ["N 0.746 -1.703 2.020", "Si 0.490 0.248 1.353", "N 2.223 0.238 1.100", "O -0.500 -0.458 0.204", "N -0.226 0.594 2.905", "Si -0.877 2.093 3.452", "O 2.946 -1.530 -1.069", "N -0.581 0.522 -2.308", "C 0.369 -0.041 -3.282", "C 0.193 -1.546 -3.443", "N 0.528 -2.286 -2.219", "O -3.166 -0.021 0.580", "O 0.246 1.862 0.710", "O -2.246 2.590 -0.228", "H -0.157 -2.144 2.217", "H 1.190 -2.267 1.291", "H 2.669 -0.892 -0.367", "H 2.664 1.134 0.901", "H -3.351 0.019 1.530", "H -0.256 -0.146 3.603", "H 0.078 3.228 3.335", "H -1.201 1.925 4.895", "H -2.127 2.505 2.763", "H 0.867 2.542 1.003", "H 2.090 -1.816 -1.500", "H -0.505 -0.039 -0.723", "H -1.539 0.409 -2.650", "H 1.389 0.176 -2.927", "H 0.261 0.427 -4.277", "H -0.840 -1.750 -3.787", "H 0.867 -1.886 -4.245", "H 0.454 -3.291 -2.386", "H -0.135 -2.069 -1.472", "H -0.434 1.528 -2.217", "H -2.203 -0.252 0.518", "H 1.317 -1.804 2.864", "H 2.811 -0.280 1.751", "H -1.332 2.407 0.095", "H -2.723 1.769 0.009"], "saddle 3": ["N 0.913 -0.448 1.839", "Si 1.060 0.383 0.305", "N 2.536 1.466 1.163", "O 0.289 1.816 0.025", "N -0.232 -0.725 -0.550", "Si -0.263 -2.474 -0.340", "O 2.781 -2.545 2.231", "N -1.881 1.979 -1.580", "C -3.144 2.194 -0.854", "C -3.229 1.353 0.415", "N -3.076 -0.077 0.122", "O 2.245 -0.062 -0.803", "O 0.627 -0.514 -2.903", "O 4.375 -1.560 0.126", "H 1.230 0.030 2.681", "H 0.017 -0.888 2.044", "H 3.321 0.889 1.481", "H 2.225 2.020 1.966", "H -0.530 1.849 -0.573", "H -1.209 -0.392 -0.386", "H -1.172 -3.064 -1.353", "H -0.760 -2.847 1.006", "H 1.101 -3.016 -0.530", "H 2.361 -3.382 1.981", "H 2.089 -1.851 2.060", "H -1.915 1.100 -2.098", "H -1.754 2.710 -2.283", "H -4.022 1.980 -1.493", "H -3.205 3.256 -0.571", "H -4.187 1.589 0.916", "H -2.422 1.646 1.105", "H -3.160 -0.625 0.980", "H 0.043 -0.575 -1.725", "H 2.918 2.126 0.482", "H 1.846 -0.288 -1.689", "H -3.826 -0.398 -0.495", "H 3.664 -1.015 -0.281", "H 3.914 -1.988 0.880", "H 0.431 0.348 -3.299"], "intermediate 3": ["N 0.541 -0.877 1.813", "Si 0.910 0.226 0.526", "N 2.060 1.268 1.811", "O 2.172 0.005 -0.464", "N -0.326 -0.858 -0.661", "Si 0.052 -2.590 -0.870", "O 3.727 2.059 -0.967", "N -2.397 1.693 -0.958", "C -3.526 1.579 -0.019", "C -3.276 0.541 1.070", "N -2.991 -0.782 0.501", "O 0.021 1.616 0.316", "O 1.920 -0.710 -2.957", "O 4.115 -1.526 0.408", "H 0.866 -0.717 2.763", "H -0.316 -1.423 1.829", "H 2.516 2.038 1.313", "H 2.813 0.701 2.210", "H 2.033 -0.446 -1.986", "H -1.320 -0.785 -0.312", "H -0.708 -3.312 0.175", "H 1.494 -2.856 -0.723", "H -0.413 -3.030 -2.206", "H 3.211 2.658 -1.525", "H 3.111 1.280 -0.787", "H -2.427 0.933 -1.639", "H -2.483 2.553 -1.502", "H -4.469 1.336 -0.545", "H -3.673 2.557 0.465", "H -4.156 0.534 1.742", "H -2.407 0.843 1.676", "H -2.875 -1.469 1.248", "H -0.310 -0.391 -1.573", "H 1.543 1.681 2.592", "H -0.857 1.607 -0.176", "H -3.781 -1.107 -0.062", "H 3.737 -2.415 0.471", "H 3.353 -0.951 0.082", "H 2.517 -1.462 -3.081"], "saddle 4": ["N 0.498 -0.804 2.075", "Si 1.171 -0.104 0.656", "N 2.366 1.053 1.646", "O 2.267 -0.847 -0.226", "N -0.539 -1.540 -0.468", "Si -0.361 -3.265 -0.272", "O 2.192 2.603 -1.655", "N -2.067 1.344 -1.026", "C -3.063 1.664 0.011", "C -2.950 0.743 1.221", "N -3.107 -0.666 0.841", "O 0.406 1.175 -0.052", "O 1.651 -1.405 -2.726", "O 4.159 0.621 -1.285", "H 0.628 -0.343 2.973", "H -0.391 -1.291 2.056", "H 2.910 1.636 1.001", "H 3.046 0.525 2.202", "H 1.887 -1.186 -1.770", "H -1.471 -1.207 -0.149", "H -1.178 -4.052 -1.237", "H -0.817 -3.603 1.098", "H 1.053 -3.665 -0.443", "H 2.960 1.994 -1.580", "H 1.497 2.153 -1.122", "H -2.330 0.485 -1.513", "H -2.061 2.076 -1.738", "H -4.093 1.618 -0.389", "H -2.893 2.699 0.344", "H -3.695 1.073 1.970", "H -1.956 0.861 1.681", "H -3.027 -1.265 1.665", "H -0.387 -1.223 -1.427", "H 1.886 1.695 2.286", "H -0.550 1.165 -0.420", "H -4.043 -0.830 0.461", "H 4.815 0.818 -0.602", "H 3.469 0.033 -0.834", "H 2.113 -0.737 -3.252"], "the products' complex": ["N -0.828 -2.897 0.974", "Si 0.631 -1.982 0.927", "N 2.082 -2.675 1.593", "O 0.888 -1.757 -0.676", "N -3.066 -1.016 -0.096", "Si -3.105 -0.650 -1.790", "O 2.969 -0.154 -1.236", "N 1.532 2.095 -0.632", "C 0.210 1.838 -1.217", "C -0.826 2.944 -1.028", "N -1.145 3.165 0.391", "O 0.445 -0.629 1.824", "O -1.783 0.805 1.654", "O 4.238 -0.946 1.128", "H -1.194 -3.148 1.892", "H -0.892 -3.708 0.358", "H 2.382 -3.552 1.163", "H 2.077 -2.810 2.605", "H 1.673 -1.197 -0.935", "H -3.966 -1.207 0.348", "H -3.900 0.587 -1.993", "H -3.710 -1.712 -2.644", "H -1.713 -0.436 -2.244", "H 2.514 0.717 -1.005", "H 3.530 -0.365 -0.455", "H 1.475 2.182 0.385", "H 1.918 2.975 -0.981", "H -0.172 0.900 -0.788", "H 0.339 1.664 -2.297", "H -0.469 3.868 -1.522", "H -1.753 2.640 -1.542", "H -2.383 -1.729 0.207", "H -1.909 3.838 0.478", "H -0.397 -0.089 1.749", "H -0.349 3.589 0.875", "H -1.569 1.672 1.189", "H -2.299 0.268 0.998", "H 3.498 -1.590 1.324", "H 5.028 -1.496 1.020"], "saddle 5": ["N 0.251 -1.083 3.506", "Si 0.624 -0.490 1.934", "N 2.229 0.414 2.724", "O 1.714 -1.273 0.937", "N -0.878 -1.373 1.105", "Si -1.379 -3.000 1.579", "O 0.128 -1.634 -1.192", "N 1.377 0.734 -2.667", "C 0.333 1.448 -3.417", "C -0.844 1.821 -2.517", "N -1.639 0.684 -2.024", "O 0.151 1.035 1.429", "O 2.056 2.131 -0.367", "O -2.399 1.239 0.472", "H 0.771 -0.815 4.337", "H -0.668 -1.433 3.758", "H 2.743 0.918 1.997", "H 2.890 -0.248 3.142", "H 1.313 -1.553 0.073", "H -1.693 -0.749 1.077", "H -2.339 -3.514 0.571", "H -2.040 -2.996 2.906", "H -0.181 -3.866 1.609", "H -0.104 -2.497 -1.566", "H 1.373 1.810 0.258", "H 1.025 -0.165 -2.314", "H 2.166 0.519 -3.279", "H -0.042 0.863 -4.281", "H 0.770 2.376 -3.822", "H -1.516 2.500 -3.064", "H -0.459 2.381 -1.649", "H -2.270 0.350 -2.754", "H -0.506 -1.495 -0.044", "H 1.991 1.100 3.447", "H -0.767 1.147 1.078", "H -1.039 -0.114 -1.773", "H -2.230 1.063 -0.523", "H -2.766 2.133 0.528", "H 1.852 1.633 -1.215"], "intermediate 4": ["N 0.503 -0.965 2.227", "Si 0.917 -0.183 0.748", "N 2.287 0.883 1.689", "O 2.080 -0.792 -0.276", "N -0.434 -1.320 -0.184", "Si -0.283 -3.102 -0.100", "O 3.259 1.619 -2.999", "N -2.203 1.342 -0.976", "C -3.312 1.535 -0.025", "C -3.143 0.711 1.247", "N -3.009 -0.723 0.952", "O 0.217 1.231 0.249", "O 1.571 -0.611 -3.008", "O 3.926 0.954 -0.598", "H 0.899 -0.680 3.119", "H -0.374 -1.457 2.369", "H 2.988 1.198 0.985", "H 2.808 0.352 2.393", "H 1.699 -0.791 -2.049", "H -1.405 -1.071 0.171", "H -0.990 -3.683 -1.265", "H -0.941 -3.530 1.153", "H 1.135 -3.506 -0.116", "H 3.563 1.393 -2.042", "H 2.810 2.474 -2.930", "H -2.337 0.477 -1.503", "H -2.210 2.090 -1.672", "H -4.289 1.295 -0.487", "H -3.345 2.598 0.258", "H -4.001 0.927 1.909", "H -2.233 1.033 1.778", "H -2.964 -1.257 1.822", "H -0.423 -1.026 -1.167", "H 1.896 1.704 2.158", "H -0.677 1.241 -0.223", "H -3.835 -1.063 0.454", "H 4.848 0.672 -0.518", "H 2.894 -0.174 -0.408", "H 2.107 0.204 -3.138"], "saddle 6": ["N 0.485 -0.967 2.193", "Si 0.891 -0.096 0.756", "N 2.200 0.986 1.809", "O 2.086 -0.582 -0.257", "N -0.440 -1.219 -0.244", "Si -0.227 -2.995 -0.243", "O 3.632 1.191 -3.284", "N -2.308 1.431 -0.848", "C -3.414 1.527 0.121", "C -3.211 0.622 1.331", "N -3.042 -0.783 0.935", "O 0.133 1.324 0.357", "O 1.690 -0.845 -2.926", "O 3.873 1.013 -0.675", "H 0.850 -0.702 3.103", "H -0.392 -1.468 2.299", "H 2.828 1.469 1.153", "H 2.803 0.414 2.408", "H 1.785 -0.811 -1.939", "H -1.417 -1.021 0.117", "H -0.898 -3.547 -1.444", "H -0.884 -3.508 0.977", "H 1.204 -3.349 -0.261", "H 3.764 1.163 -2.278", "H 3.277 2.073 -3.469", "H -2.416 0.595 -1.426", "H -2.345 2.219 -1.496", "H -4.388 1.293 -0.351", "H -3.472 2.568 0.476", "H -4.069 0.769 2.013", "H -2.305 0.931 1.876", "H -2.972 -1.375 1.765", "H -0.429 -0.874 -1.209", "H 1.758 1.689 2.406", "H -0.764 1.330 -0.105", "H -3.865 -1.111 0.422", "H 4.729 0.644 -0.414", "H 2.963 0.142 -0.433", "H 2.308 -0.142 -3.219"], "intermediate 5": ["N 3.197 -0.114 0.539", "Si 1.374 0.337 1.322", "N -0.449 0.875 2.106", "O 1.252 1.604 0.250", "N 2.155 0.736 2.830", "Si 1.607 1.322 4.356", "O -1.661 -2.065 0.958", "N -0.298 1.154 -1.928", "C -1.685 0.931 -1.498", "C -2.692 0.677 -2.618", "N -2.364 -0.531 -3.392", "O 1.149 -2.075 -1.425", "O 0.810 -1.116 0.950", "O -1.547 -2.683 -1.830", "H 3.652 -0.906 1.004", "H 3.862 0.665 0.544", "H -1.130 0.745 1.354", "H -0.778 0.285 2.876", "H 1.729 -2.846 -1.349", "H 3.163 0.585 2.835", "H 0.614 0.418 4.998", "H 0.946 2.653 4.257", "H 2.787 1.443 5.248", "H -1.756 -2.298 0.010", "H -0.736 -1.674 1.004", "H 0.075 0.327 -2.398", "H -0.247 1.923 -2.599", "H -2.013 1.814 -0.925", "H -1.687 0.077 -0.804", "H -3.685 0.533 -2.162", "H -2.757 1.576 -3.261", "H -1.566 -0.355 -4.007", "H -3.140 -0.771 -4.012", "H 0.682 1.444 -0.573", "H -0.576 -2.527 -1.755", "H 3.073 -0.389 -0.439", "H -0.542 1.852 2.400", "H 1.059 -1.707 -0.476", "H -1.876 -1.918 -2.387"]}, "run_times": ["search by a learned potential (OrbMol-v2) plus a model of solvation (39 atoms): 1,969 s on 32 vCPUs (AMD EPYC).", "convergence of saddles, with the descents to their ends, by B3LYP-D4 in C-PCM water, in PySCF, 14 runs (39 atoms): 496 to 2,437 s each on 16 vCPUs (AMD EPYC, Intel Xeon).", "relaxation of the lowest candidates by B3LYP-D4 in C-PCM water, in PySCF, 7 runs (39 atoms): 346 to 863 s each on 16 vCPUs (AMD EPYC, Intel Xeon).", "vibrations by B3LYP-D4 in C-PCM water, in PySCF, 13 runs (39 atoms): 1,244 to 1,803 s each on 32 vCPUs (AMD EPYC, Intel Xeon).", "search by a learned potential (OrbMol-v2) plus a model of solvation, 3 runs (11 to 24 atoms): 59 to 1,442 s each on 16 vCPUs (AMD EPYC, Intel Xeon).", "relaxation of the lowest candidates by B3LYP-D4 in C-PCM water, in PySCF, 4 runs (3 to 15 atoms): 17 to 186 s each on 4 vCPUs (AMD EPYC).", "vibrations by B3LYP-D4 in C-PCM water, in PySCF, 2 runs (15 to 24 atoms): 123 to 399 s each on 16 vCPUs (AMD EPYC).", "relaxation of the lowest candidates by B3LYP-D4 in C-PCM water, in PySCF (24 atoms): 288 s on 8 vCPUs (Intel Xeon).", "search by a learned potential (OrbMol-v2) plus a model of solvation, 2 runs (3 to 7 atoms): 10 to 22 s each on 4 vCPUs (AMD EPYC).", "vibrations by B3LYP-D4 in C-PCM water, in PySCF, 3 runs (3 to 11 atoms): 7 to 155 s each on 4 vCPUs (AMD EPYC).", "def2-TZVPD single points in PySCF, in four functionals in SMD water, and in ωB97M-V also in C-PCM and a vacuum, 13 runs (39 atoms): 1,151 to 1,598 s each on 8 vCPUs (AMD EPYC, Intel Xeon).", "def2-TZVPD single points in PySCF, in four functionals in SMD water, and in ωB97M-V also in C-PCM and a vacuum, 5 runs (3 to 24 atoms): 18 to 461 s each on 4 vCPUs (AMD EPYC)."]}